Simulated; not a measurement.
{"formula": "CaTi2SnO6", "space_group": "Amm2", "property": "Seebeck coefficient against doping and temperature", "of": {"carriers": "electrons"}, "method": {"name": "Boltzmann equation at a constant relaxation time, on r²SCAN's bands with spin–orbit coupling", "program": "The DFT code and BoltzTraP2 26.3.1", "known_error": "In our only tests with gaps over 1 eV in r²SCAN, on three oxides and TiCoSb, whose gaps reach 2.2 eV, it fell short of all 14 measured coefficients, typically by a third."}, "notes": ["BoltzTraP2 interpolated the bands from 217 k-points that symmetry leaves distinct, and misses further points near the edges by about 1 meV.", "Each mass is that of one parabolic band with as many electrons and the same conductivity or Seebeck coefficient.", "While one sign of carrier conducts, the coefficient depends on how the relaxation time changes with energy, and not on its length. The second set of values has scattering in proportion to the density of states, which in doped crystals missed measurements by more, nearly always falling short, and sometimes had the wrong sign.", "The highest power factor is sought among the dopings of 10¹⁷ to 10²¹ per cm³ that give the coefficient the carriers' own sign, and leave the Fermi level within 0.5 eV of the gap.", "Doping only moves the Fermi level in the static crystal's bands, which is crude at 10²¹ per cm³. Phonon drag and polarons are left out, and whether the crystal can be so doped or so heated isn't calculated.", "The remaining notes are on the crystal's structure and ground state.", "The gap in r²SCAN is typically 20 to 30% too narrow, by our tests."], "caution": "Some of these results are doubtful; see the notes after them.", "structure": {"cell": {"a": 3.711, "b": 7.502, "c": 9.218}, "sites": [["Ca", "2a", 0, 0, 0], ["Ti", "4e", 0.5, 0.2485, 0.281], ["Sn", "2a", 0, 0, 0.4975], ["O", "2b", 0.5, 0, 0.366], ["O", "2b", 0.5, 0, 0.8191], ["O", "4d", 0, 0.2383, 0.3482], ["O", "4e", 0.5, 0.1964, 0.0974]], "relaxed_in": "r²SCAN", "starting_structure": "a calculated one, made by putting other elements into a structure from the Materials Project or the Crystallography Open Database and relaxing it with the learned potential PET-OMat"}, "values": {"net_doping_per_cm3": [1e+18, 1e+19, 1e+20, 1e+21], "seebeck_coefficient_microvolt_per_K": {"300 K": [-618, -420, -228, -60], "600 K": [-689, -491, -293, -103], "900 K": [-723, -525, -327, -130]}, "seebeck_coefficient_with_scattering_by_density_of_states_microvolt_per_K": {"300 K": [-566, -369, -186, -45], "600 K": [-654, -456, -261, -78], "900 K": [-693, -495, -297, -103]}, "seebeck_coefficient_by_axis_microvolt_per_K": {"a": {"300 K": [-621, -423, -230, -64], "600 K": [-696, -498, -300, -114], "900 K": [-736, -537, -339, -147]}, "b": {"300 K": [-617, -419, -226, -57], "600 K": [-683, -484, -286, -90], "900 K": [-708, -510, -311, -107]}, "c": {"300 K": [-563, -365, -170, -29], "600 K": [-637, -438, -242, -76], "900 K": [-690, -492, -296, -124]}}, "conductivity_over_relaxation_time_1e18_per_ohm_m_s": {"300 K": [0.018, 0.18, 1.8, 16], "600 K": [0.016, 0.16, 1.6, 14], "900 K": [0.014, 0.14, 1.4, 12]}, "conductivity_over_relaxation_time_by_axis_1e18_per_ohm_m_s": {"a": {"300 K": [0.028, 0.28, 2.8, 25], "600 K": [0.026, 0.26, 2.6, 23], "900 K": [0.023, 0.23, 2.3, 21]}, "b": {"300 K": [0.026, 0.26, 2.5, 21], "600 K": [0.022, 0.22, 2.2, 18], "900 K": [0.018, 0.18, 1.8, 15]}, "c": {"300 K": [0.00096, 0.0094, 0.082, 0.31], "600 K": [0.00054, 0.0053, 0.05, 0.29], "900 K": [0.00038, 0.0038, 0.036, 0.25]}}, "undoped_seebeck_coefficient_microvolt_per_K": {"900 K": 144}, "undoped_seebeck_coefficient_with_scattering_by_density_of_states_microvolt_per_K": {"900 K": 389}, "undoped_seebeck_coefficient_by_axis_microvolt_per_K": {"a": {"900 K": -709}, "b": {"900 K": -245}, "c": {"900 K": 1211}}, "undoped_conductivity_over_relaxation_time_1e18_per_ohm_m_s": {"900 K": 5.2e-05}, "undoped_conductivity_over_relaxation_time_by_axis_1e18_per_ohm_m_s": {"a": {"900 K": 4.9e-05}, "b": {"900 K": 5e-05}, "c": {"900 K": 5.7e-05}}, "undoped_carriers_of_each_sign_per_cm3": {"900 K": 1600000000000000.0}, "fermi_level_above_the_conduction_band_bottom_eV": {"300 K": [-0.12, -0.06, 0.01, 0.13], "600 K": [-0.3, -0.18, -0.05, 0.11], "900 K": [-0.49, -0.31, -0.13, 0.09]}, "conductivity_mass_in_electron_masses": {"300 K": [1.5, 1.5, 1.6, 1.8], "600 K": [1.7, 1.7, 1.8, 2.0], "900 K": [2.0, 2.0, 2.0, 2.4]}, "seebeck_mass_in_electron_masses": {"300 K": [2.6, 2.6, 2.6, 2.1], "600 K": [2.3, 2.3, 2.2, 1.9], "900 K": [2.0, 2.0, 1.9, 1.7]}, "highest_power_factor_over_relaxation_time_1e10_W_per_m_K2_s": {"300 K": 11, "600 K": 19, "900 K": 23}, "doping_at_that_power_factor_per_cm3": {"300 K": 2e+20, "600 K": 4e+20, "900 K": 5e+20}, "seebeck_coefficient_at_that_power_factor_microvolt_per_K": {"300 K": -158, "600 K": -177, "900 K": -185}, "gap_of_these_bands_eV": 1.95}, "ground_state": {"method": "r²SCAN", "program": "dft", "energy_above_hull_meV_per_atom": 39, "magnetic_order": "none"}, "notes_on_the_results": {"notes": ["The bands have a gap of 1.95 eV, against a gap of 1.95 eV without spin–orbit coupling.", "Within 0.3 eV of their bottom, the conduction bands have minima at the zone-boundary point k = (0, 0, 1) (one valley). Here k is in the reciprocal axes of the conventional cell. Valleys with a barrier of under 15 meV between them count as one.", "The undoped values hang on the gap, and the coefficient above all on the assumption that electrons and holes have the same relaxation time. At 900 K they hold only for a perfect crystal, since a real one's defects can outnumber so few carriers. At 900 K the coefficient can be tens of μV/K off, since the sums count no state over 18 kT from the Fermi level. At 300 and 600 K the gap is too wide for the sums to give them.", "The values without an axis are for grains of all orientations side by side. It can conduct under 5% as well along c as it does at best, so the coefficient there is of little use."]}, "run_times": {"this_property": ["r²SCAN+SOC single point with band energies, 3 runs (10 atoms, 72 k-points): from 11 s (bands at 53 k-points) to 22 s (bands at 133 k-points) on 16 vCPUs, summing to 47 s.", "BoltzTraP2, band interpolation and Boltzmann transport (10 atoms, 12 bands, 217 irreducible k-points): 9 s on 4 vCPUs (AMD EPYC).", "BoltzTraP2, band interpolation and search for valleys (10 atoms, 12 bands, 217 irreducible k-points): 4 s on 4 vCPUs (AMD EPYC).", "Together these used 13 vCPU-minutes."]}}